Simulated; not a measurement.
{"formula": "Ga2SiSe", "space_group": "I-42d", "property": "point defect", "of": {"defect": "Si on Se's site"}, "method": {"name": "HSE06 supercell at one k-point, with the atoms held where r²SCAN left them after a search in PBEsol, and corrected for its size", "program": "VASP 6.6.1, with our DFT code for the band gap and the permittivities, and pydefect 0.10.1 for the correction"}, "notes": ["Charges from +2 to −2 were calculated, in a supercell of 48 atoms whose images lie 10.7 Å apart. There, at one mean-value k-point, away from Γ, VASP relaxed 14 defect structures with PBEsol, and then, with r²SCAN, the best at each charge that the defect held. A relaxation stops, often at its first step in the second functional, once it is predicted to gain under 4 meV more in the first or 8 meV in the second, and that gain is counted. One that runs out of steps may have up to 50 meV left. The size correction (after Kumagai and Oba) uses a static permittivity of 14.1 to 14.6 by axis.", "Only the nearest neighbours are listed, so longer bonds may be left out.", "The remaining notes are on the crystal's structure and ground state.", "The gap in r²SCAN is typically 20 to 30% too narrow, by our tests."], "caution": "Some of these results are doubtful; see the notes after them.", "values": {"host_band_gap_eV": 1.75, "stable_charges": [0, -1, -2], "transition_levels": [{"charges": "0/-1", "above_valence_band_eV": null, "below_conduction_band_eV": null}, {"charges": "-1/-2", "above_valence_band_eV": null, "below_conduction_band_eV": null}]}, "structure": {"cell": {"a": 5.679, "c": 11.481}, "sites": [["Ga", "8d", 0.2233, 0.25, 0.125], ["Si", "4a", 0, 0, 0], ["Se", "4b", 0, 0, 0.5]], "relaxed_in": "r²SCAN", "starting_structure": "a calculated one from the Alexandria database"}, "ground_state": {"method": "r²SCAN", "program": "our DFT code", "energy_above_hull_meV_per_atom": 37, "magnetic_order": "none"}, "notes_on_the_results": {"notes": ["VASP then ran HSE06 on four of the defect's structures and on the perfect cell, with the atoms held. Those are the states that were stable in r²SCAN or might become so, and the hybrid hasn't tested any other charge. The valence-band top is the perfect cell's highest level, moved by r²SCAN's step from its k-point to the true top, and the gap of 1.8 eV is HSE06's by our DFT code.", "A carrier is widely spread in the hybrid. In so small a cell its exchange with itself and the size correction then make its level too deep, so that isn't settled. In our tests such acceptors came out 0.15 to 0.35 eV deeper than measured.", "As the Fermi level rises through the gap, the defect's charge goes from 0 to −1, then −2. (0/−1) isn't settled, and came out 0.42 eV above the valence-band top and 1.34 eV below the conduction-band bottom. (−1/−2) isn't settled, and came out 0.73 eV above the valence-band top and 1.03 eV below the conduction-band bottom. No positive state was found to be stable in the gap (though the crossing (+1/0) lies only 0.01 eV inside the valence band).", "Counting from the valence-band top, the study from r²SCAN's energies, in the same gap, has (0/−1) at 0.23 eV; (−1/−2) at 0.53 eV.", "At a charge of −2, it has 4 Ga at 2.37 Å, where Se had 4 Ga at 2.56 Å. At a charge of −1, with one unpaired electron and 57% of the atoms' spin on three Si and two Ga, it has 4 Ga at 2.39 to 2.44 Å, where Se had 4 Ga at 2.56 Å. At a charge of 0, it has 4 Ga at 2.39 to 2.50 Å, where Se had 4 Ga at 2.56 Å.", "At a charge of 0 and −1 a carrier has a wide orbital, which in so small a cell gains up to 0.12 eV too much by exchange with itself, so it may be bound that much less.", "In r²SCAN another spin lay about as low at a charge of 0. The hybrid wasn't run with that spin, so such a charge may be more stable than it seems here."], "on_the_method": {"known_error": "This sort of defect wasn't checked systematically, but donors' levels deeper than 0.1 eV were 0.3 eV from measured ones on average, and anion vacancies' 0.5 eV."}}, "run_times": {"this_property": ["Our DFT code, r²SCAN single point (8 atoms, 75 k-points): 6 s on 4 vCPUs (AMD EPYC).", "Our DFT code, HSE06 single point with band energies (8 atoms, 75 k-points, bands at 2 k-points): 37 s on 16 vCPUs (AMD EPYC).", "Our DFT code, r²SCAN single point with band energies (8 atoms, 5×5×5 k-mesh, bands at 4 k-points): 9 s on 4 vCPUs (AMD EPYC).", "Our DFT code, r²SCAN DFPT Γ-point phonons, permittivity and Born charges with their ground state (8 atoms, 147 k-points, further k-points of its own for the field's response): 42 s on 16 vCPUs (AMD EPYC).", "pydefect, finite-size charge corrections, 17 runs: 2 to 3 s each on 4 vCPUs, summing to 37 s.", "Its runs, timed or not, include those on the perfect crystal, and the semilocal search for the defect's structures."]}}